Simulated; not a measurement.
{"formula": "CaAg2GeSe4", "space_group": "I222", "property": "band gap under pressure", "method": {"name": "r²SCAN+rVV10, from cells of slightly less and more volume with the shape and atoms relaxed, at 0 K", "program": "dft", "known_error": "In our tests of r²SCAN on nine mostly stiff crystals without moments, the gap's dE/d ln V was on average 1.0 eV from the measured one and its dE/dP 7 meV per GPa, though a soft crystal's error per GPa can be many times that."}, "notes": ["The remaining notes are on the crystal's structure and ground state.", "r²SCAN+rVV10 puts Cu's and Ag's filled d levels too high, so such a compound's gap is typically 0.6 to 1.1 eV too narrow, and can close."], "structure": {"cell": {"a": 7.121, "b": 7.367, "c": 7.431}, "sites": [["Ag", "4g", 0, 0.2997, 0], ["Ca", "2b", 0.5, 0, 0], ["Ge", "2c", 0, 0, 0.5], ["Se", "8k", 0.191, 0.1847, 0.3157]], "relaxed_in": "r²SCAN+rVV10", "starting_structure": "a calculated one, made by putting other elements into a structure from the Materials Project or the Crystallography Open Database and relaxing it with the learned potential PET-OMat"}, "values": {"gap_slope_with_pressure_meV_per_GPa": -91.9, "gap_slope_with_log_volume_eV": 3.45, "least_direct_gap_slope_with_log_volume_eV": 3.31, "hydrostatic_bulk_modulus_GPa": 37.5}, "ground_state": {"method": "r²SCAN+rVV10", "program": "dft", "energy_above_hull_meV_per_atom": 45, "band_gap_eV": 0.16, "magnetic_order": "none"}, "notes_on_the_results": {"notes": ["With 1% less and more volume (steps of 0.01 in ln V), and the shape and atoms relaxed, the pressure changes by +0.39 and −0.36 GPa, which is a bulk modulus of 37.5 GPa. Each 1% of volume changes a by −0.06%, b by 0.28% and c by 0.78%.", "The r²SCAN+rVV10 gap changes by −34 meV when squeezed and by +35 meV when stretched, so dE/d ln V is 3.45 eV and dE/dP is −91.9 meV per GPa.", "The least direct gap changes by −32 meV when squeezed and by +35 meV when stretched, so its dE/d ln V is 3.31 eV and its dE/dP is −88.4 meV per GPa."]}, "run_times": {"this_property": ["r²SCAN+rVV10 relaxation in a fixed cell, 8 runs (8 atoms, 192 k-points): from 8 s (1 step) to 18 s (5 steps) on 16 vCPUs (AMD EPYC), summing to 90 s.", "r²SCAN+rVV10 single point with band energies, 3 runs (8 atoms, 108 k-points, bands at 102 k-points): 10 to 12 s each on 16 vCPUs (AMD EPYC), summing to 32 s.", "Together these used 33 vCPU-minutes."]}}